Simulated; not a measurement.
{"formula": "BaSnGe", "space_group": "P6_3/mmc", "property": "relaxed structure and formation energy", "method": {"name": "r²SCAN", "program": "dft", "known_error": "On alloys and other crystals with few anions or none in our tests, it missed measured formation enthalpies by 0.05 eV per atom and volumes by 1.5% on average. Its competing phases and elements may have used any of our builds. Put on one zero, their energies agreed within 0.13 meV per atom in nine of ten, but about one magnetic run in fifty ended in another state."}, "notes": ["A learned potential took the relaxation's first steps, and DFT finished it. No distortion of lower symmetry was looked for, except any that an order of spins or orbitals brings, so the crystal may be unstable against one.", "The values with spin–orbit coupling rest on a further run, with no atom moved. All the others leave it out.", "The hull is built from a list of measured and predicted phases of these elements, in the same method. Most of those were relaxed by a learned potential and then loosely by DFT, which in a few left the potential's cell as it was.", "The states at the Fermi level are averaged over about 0.1 eV.", "A label such as Ba1 counts that element's sites, in the structure's order.", "The formation energy is relative to bcc Ba, grey Sn and diamond Ge.", "r²SCAN puts grey tin, the reference for Sn, about 0.1 eV per atom too far below white tin, the metal (against the real difference in Mehl et al., arXiv:2010.07168). So a metal's formation energy can be about 0.1 eV too high for each Sn atom, as our fit to measured intermetallics also finds, with a wide scatter. That changes its energy above the hull only where elemental Sn is a competing phase."], "structure": {"cell": {"a": 4.454, "c": 22.261}, "sites": [["Ba", "2a", 0, 0, 0], ["Ba", "2b", 0, 0, 0.25], ["Sn", "4f", "1/3", "2/3", 0.1424], ["Ge", "4f", "1/3", "2/3", 0.5952]], "relaxed_in": "r²SCAN", "before_relaxation": {"source": "a calculated one from the Alexandria database", "space_group": "P6_3/mmc", "cell": {"a": 4.511, "c": 22.18}, "sites": [["Ba", "2a", 0, 0, 0], ["Ba", "2b", 0, 0, 0.25], ["Sn", "4f", "1/3", "2/3", 0.1425], ["Ge", "4f", "1/3", "2/3", 0.5953]]}}, "values": {"formation_energy_eV_per_atom": -0.63, "energy_above_hull_meV_per_atom": 33, "cohesive_energy_eV_per_atom": 3.69, "band_gap_eV": 0.0, "states_at_fermi_level_per_eV_per_atom": 0.1, "unenhanced_sommerfeld_coefficient_mJ_per_K2_per_mol_of_atoms": 0.23, "density_g_per_cm3": 5.71, "volume_Å3_per_atom": 31.87, "magnetic_order": "none", "formation_energy_with_spin_orbit_eV_per_atom": -0.63, "band_gap_with_spin_orbit_eV": 0.0, "states_at_fermi_level_with_spin_orbit_per_eV_per_atom": 0.1, "dimensions_of_bonding": 3, "is_polar": false, "nearest_neighbours_Å": {"Sn–Ge": 2.78, "Ba–Ge": 3.33, "Ba–Sn": 3.51}, "neighbours": {"Ba1": "6 Ge at 3.33 Å [octahedron, angles 84 to 96°]", "Ba2": "6 Sn at 3.51 Å [trigonal prism]", "Sn": "3 Ge at 2.78 Å and 3 Ba at 3.51 Å [3 more Ba at 4.08 Å]", "Ge": "3 Sn at 2.78 Å and 3 Ba at 3.33 Å"}, "lowest_mixture_of_other_formulas": [{"formula": "BaGe2", "space_group": "Pnma", "share_of_atoms": 0.5, "formation_energy_eV_per_atom": -0.631, "structure_is_from": "the Materials Project"}, {"formula": "BaSn2", "space_group": "P-3m1", "share_of_atoms": 0.5, "formation_energy_eV_per_atom": -0.696, "structure_is_from": "the Materials Project"}], "energy_above_that_mixture_meV_per_atom": 33}, "notes_on_the_results": {"notes": ["Another structure of this formula, one from Alexandria in space group P3m1, lies 21 meV per atom below the crystal. That structure has a formation energy of −0.652 eV per atom and 31.9 Å³ per atom, and is listed with 3 atoms in its primitive cell. On its own mesh of k-points, that structure's gap is 0.2 eV in r²SCAN (a full calculation, which looks between those k-points, may find it up to 1 eV narrower, or closed).", "No moments survive from a start with parallel spins.", "It has no gap, as the valence and conduction bands overlap, by at least 0.31 eV.", "With spin–orbit coupling it has no gap, as the valence and conduction bands overlap by at least 0.25 eV. Without it there is none, as they overlap by at least 0.31 eV. The two overlaps come from different k-points, so a change in them needn't all be the coupling's."]}, "run_times": {"relaxation_and_ground_state": ["The learned potential PET-MAD, first guess at the structure, which DFT may not use (12 atoms): 11 s on 4 vCPUs (Intel Xeon).", "r²SCAN single point, 4 runs (12 atoms): from 10 s (128 k-points, light settings) to 19 s (128 k-points, spin-polarised, light settings) on 4 vCPUs (AMD EPYC), summing to 57 s.", "r²SCAN relaxation, 2 runs (12 atoms): 10 s (98 k-points, 5 steps) and 12 s (162 k-points, 6 steps) on 16 vCPUs (AMD EPYC).", "r²SCAN single point with band energies, 2 runs (12 atoms, 162 k-points): 11 s (bands at 74 k-points) and 14 s (bands at 193 k-points) on 16 vCPUs (AMD EPYC).", "r²SCAN single point with band energies, 2 runs (12 atoms, 162 k-points): 16 s (bands at 8 k-points) and 20 s (bands at 22 k-points) on 4 vCPUs (AMD EPYC).", "r²SCAN single point with density of states (12 atoms, 98 k-points, 784-point k-mesh for the density of states): 10 s on 16 vCPUs (AMD EPYC).", "r²SCAN+SOC single point with density of states (12 atoms, 98 k-points, 784-point k-mesh for the density of states): 43 s on 16 vCPUs (AMD EPYC).", "r²SCAN+SOC single point with band energies (12 atoms, 98 k-points, bands at 10 k-points): 15 s on 16 vCPUs (AMD EPYC).", "Together these used 38 vCPU-minutes."]}}